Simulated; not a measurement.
{"formula": "RbErP2O7", "space_group": "P2_1/c", "property": "relaxed structure and formation energy", "method": {"name": "r²SCAN", "program": "our DFT code", "known_error": "On compounds of trivalent lanthanides with 4f in the core in our tests, it missed measured volumes by 1.5% and five formation enthalpies by 0.1 eV per atom on average. Its competing phases and elements may have used one too. Put on one zero, their energies agreed within 0.13 meV per atom in nine of ten, but about one magnetic run in fifty ended in another state."}, "notes": ["The hull is built from a list of measured and predicted phases of these elements, in the same method. Most of those were relaxed by a learned potential and then loosely by DFT, which in a few left the potential's cell as it was.", "A label such as P1 counts that element's sites, in the structure's order.", "The formation energy is relative to bcc Rb, hcp Er (taken without spin, though weak 5d moments would lower that metal by about 20 meV per atom in r²SCAN with 4f frozen), black P (measured enthalpies usually start from red P or else from white P, which lies higher) and O₂ molecules.", "Our list of phases has no other structure of this formula, so none was compared.", "Er is calculated as trivalent, with its 4f electrons held in the core, so their moment and levels are left out. Its PAW file is pslibrary's, regenerated with an added f projector that was set by agreement with VASP.", "Holding 4f in the core leaves false steps in formation energy from one lanthanide to the next. In our tests against measurement, and relative to La₂O₃, the sesquioxides in plain r²SCAN are bound too weakly by 0.4 eV for each Pr, 0.25 for Nd and 0.1 for Sm, and too strongly by up to 0.1 for Tb to Er and 0.2 for Tm. Gd's and Lu's, with 4f in the valence, are 0.15 and 0.2 too weak on that scale. The steps are smaller in alloys. The energy above the hull mostly cancels these steps. A frozen 4f shell overstates the lanthanides' contraction. In our r²SCAN tests against measured cells, insulators' volumes were typically 2% too large with Pr or Nd and 1 to 2% too small with Dy to Tm, against 0.5% too large with Y, La or Lu.", "The gap in r²SCAN is usually too narrow, but the 4f levels that are left out, above all Pr's and Tb's, can really lie inside a wide gap, and make the real one narrower still."], "structure": {"cell": {"a": 7.713, "b": 10.877, "c": 8.665, "beta": 105.56}, "sites": [["Rb", "4e", 0.1872, 0.1787, 0.0606], ["Er", "4e", 0.2339, 0.5971, 0.253], ["P", "4e", 0.1298, 0.6006, 0.8178], ["P", "4e", 0.4362, 0.6377, 0.6877], ["O", "4e", 0.0079, 0.5027, 0.7185], ["O", "4e", 0.077, 0.7286, 0.7497], ["O", "4e", 0.1402, 0.5925, 0.9934], ["O", "4e", 0.3295, 0.5706, 0.8022], ["O", "4e", 0.3301, 0.6097, 0.5173], ["O", "4e", 0.3784, 0.0792, 0.767], ["O", "4e", 0.4482, 0.7266, 0.2303]], "relaxed_in": "r²SCAN", "before_relaxation": {"source": "a calculated one from the Materials Project", "space_group": "P2_1/c", "cell": {"a": 7.798, "b": 11.016, "c": 8.752, "beta": 105.51}, "sites": [["Rb", "4e", 0.1902, 0.1801, 0.0607], ["Er", "4e", 0.2339, 0.5976, 0.2514], ["P", "4e", 0.1306, 0.6, 0.8163], ["P", "4e", 0.437, 0.6379, 0.6856], ["O", "4e", 0.0084, 0.5022, 0.7184], ["O", "4e", 0.0774, 0.7277, 0.7484], ["O", "4e", 0.1433, 0.5912, 0.992], ["O", "4e", 0.3295, 0.5707, 0.7991], ["O", "4e", 0.3327, 0.6106, 0.5149], ["O", "4e", 0.3784, 0.0791, 0.7672], ["O", "4e", 0.4484, 0.7267, 0.2282]]}}, "values": {"formation_energy_eV_per_atom": -2.932, "energy_above_hull_meV_per_atom": 0, "band_gap_eV": 5.82, "gap_is_direct": false, "least_direct_gap_eV": 5.87, "density_g_per_cm3": 4.05, "volume_Å3_per_atom": 15.91, "magnetic_order_without_4f_moments": "none", "dimensions_of_bonding": 3, "is_polar": false, "nearest_neighbours_Å": {"P–O": 1.5, "Er–O": 2.17, "Rb–O": 2.95}, "neighbours": {"Rb": "10 O at 2.95 to 3.49 Å [2 more O at 3.94 to 4.03 Å]", "Er": "6 O at 2.17 to 2.25 Å [ErO₆ octahedron, angles 83 to 100°]", "P1 and P2": "4 O at 1.50 to 1.62 Å", "O1, O2 and O6": "1 P at 1.52 Å, 1 Er at 2.21 to 2.25 Å and 2 Rb at 2.95 to 3.44 Å", "O3 and O5": "1 P at 1.50 to 1.51 Å, 1 Er at 2.17 to 2.21 Å and 1 Rb at 3.38 to 3.49 Å", "O4": "2 P at 1.62 Å (128° apart) and 1 Rb at 3.42 Å", "O7": "1 P at 1.52 Å, 1 Er at 2.22 Å and 1 Rb at 2.95 Å"}, "shortest_distances_of_other_pairs_Å": {"Rb–P": 3.63}, "lowest_mixture_of_other_formulas": [{"formula": "ErPO4", "space_group": "I4_1/amd", "share_of_atoms": 0.545, "formation_energy_eV_per_atom": -3.337, "structure_is_from": "the Materials Project"}, {"formula": "RbPO3", "space_group": "P2_1/c", "share_of_atoms": 0.455, "formation_energy_eV_per_atom": -2.446, "structure_is_from": "the Materials Project"}], "energy_above_that_mixture_meV_per_atom": 0}, "notes_on_the_results": {"notes": ["DFT reaches this structure both by itself and after a learned potential has taken the relaxation's first steps. No distortion of lower symmetry was looked for, except any that an order of spins or orbitals brings, so the crystal may be unstable against one.", "Through its 6 O, Er shares corners with 6 P. Through its 4 O, each P shares corners with 3 Er and 1 P (P–O–P 128°). That count leaves out Rb.", "The relaxed crystal is itself among the listed phases, one from the Materials Project, and the Materials Project or the COD lists a sample in its space group.", "No moments survive from a start with parallel spins.", "The band gap is indirect, from the zone-boundary point k = (0.5, 0, 0) to Γ. The least direct gap lies at Γ. Here k is in the reciprocal axes of the conventional cell."]}, "run_times": {"relaxation_and_ground_state": ["The learned potential PET-OMat, first guess at the structure, which DFT may not use (44 atoms): 19 s on 4 vCPUs (AMD EPYC).", "Our DFT code, r²SCAN single point, 3 runs (44 atoms): from 14 s (12 k-points, spin-polarised) to 25 s (60 k-points) on 16 vCPUs (AMD EPYC), summing to 60 s.", "Our DFT code, r²SCAN relaxation, 2 runs (44 atoms): 16 s (8 k-points, 6 steps) and 25 s (16 k-points, 7 steps) on 16 vCPUs (AMD EPYC).", "Our DFT code, r²SCAN single point with band energies, 2 runs (44 atoms, 16 k-points): 22 s (bands at 20 k-points) and 37 s (bands at 69 k-points) on 16 vCPUs (AMD EPYC).", "Together these used 44 vCPU-minutes."]}}